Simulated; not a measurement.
{"formula": "GdS", "space_group": "Fm-3m", "property": "orbital make-up of the electronic states", "method": {"name": "r²SCAN, with Löwdin's projections of the states", "program": "our DFT code", "known_error": "In our tests on 61 crystals, our DFT code and VASP agreed within 0.05 eV on a centre and 1 point on a share nine times in ten, but another choice of orbitals often changes a share by 10 to 60% of itself, and typically moves a centre by 0.1 eV, or by 0.3 for an early metal's d and 0.7 for a metal's p."}, "notes": ["Our DFT code projects the states on free atoms' orbitals, made orthogonal by Löwdin's method, and our own script averages over energy, so counts and shares are approximate.", "A shell's centre is the mean energy of the middle 80% of its filled states, over all its element's atoms, and its marks are the means around their 10% and 90% points. Its count includes its share of the bonds, so a formally empty shell has one too.", "r²SCAN puts Gd's filled 4f states about 3 eV too high, and its empty ones too low.", "Energies are from the Fermi level, and states are counted down to −12 eV, or −17 for Gd 5d and S 3p. A shell may have gaps between its marks, so its centre is a mean and needn't be a level. Weight in a distant band can pull a mark far out, and the centre too.", "Densities of states are of both spins, and are converged to about 5%, except beside narrow peaks and in dips. Those at the Fermi level are averaged over about 0.1 eV, so beside a steep edge they take in its tail.", "The rest of the states lies in shells that aren't named, such as most elements' outer s, or in no orbital, as between the atoms. Most metals' empty p shells aren't projected on, so their neighbours' counts and shares take in part of that weight.", "The d shell of Gd is wide enough to take in part of the neighbours' states, so its weight in the filled states and at the Fermi level can be too high.", "These states are calculated without spin–orbit coupling, which would split Gd 4f.", "The remaining notes are on the crystal's structure and ground state.", "r²SCAN can choose the wrong magnetic order in a metal."], "caution": "The crystal's structure or ground state is in some doubt; see the notes after the results.", "values": {"filled_shells": {"Gd 5d": {"electrons_per_atom": 2.2, "centre_eV": null, "lower_mark_eV": null, "upper_mark_eV": -0.4}, "Gd 4f": {"electrons_per_atom": 7.1, "centre_eV": -5.97, "lower_mark_eV": -6.1, "upper_mark_eV": -5.6}, "S 3p": {"electrons_per_atom": 4.6, "centre_eV": -5.28, "lower_mark_eV": -6.4, "upper_mark_eV": -4.3}}, "states_at_the_fermi_level_per_eV_per_atom": 0.45, "mean_states_per_eV_per_atom_in_ranges_from_the_fermi_level": {"−1.5 to 0 eV": 0.3, "−0.3 to 0 eV": 0.44, "0 to 0.3 eV": 0.51, "0 to 1.5 eV": 2.53}, "shares_at_the_fermi_level_percent": {"Gd 5d": 70, "Gd 4f": 16, "S 3p": 7, "the rest": 7}, "states_at_the_fermi_level_per_eV_per_atom_of_its_element": {"Gd 5d": 0.63, "Gd 4f": 0.15, "S 3p": 0.061}}, "structure": {"cell": {"a": 5.59}, "sites": [["Gd", "4a", 0, 0, 0], ["S", "4b", 0.5, 0.5, 0.5]], "relaxed_in": "r²SCAN", "starting_structure": "a calculated one from the Materials Project"}, "ground_state": {"method": "r²SCAN", "program": "our DFT code", "energy_above_hull_meV_per_atom": 0, "magnetic_order": "antiferromagnetic"}, "notes_on_the_results": {"notes": ["Part of Gd 5d lies far down, among the s bands, which pull its lower mark down to −11.6 eV, and can pull its centre too, which comes out at −4.15 eV, so neither is given as a value.", "Within 1.5 eV of the Fermi level the density of states, per eV and atom and averaged over about 0.1 eV, is highest (8.82) at +1.05 eV. It stays above half of that from +0.93 to +1.23 eV. Within 1.5 eV of the Fermi level it is lowest (0.14) at the lower end of that range.", "The remaining notes are on the crystal's structure and ground state.", "In its magnetic order, a distortion strains the crystal by up to 0.2%, which is averaged out in the structure that is given."]}, "run_times": {"this_property": ["Our DFT code, r²SCAN single point with density of states (4 atoms, 11×11×11 k-mesh, 20×20×20 k-mesh for the density of states, spin-polarised): 23 s on 16 vCPUs (AMD EPYC)."]}}